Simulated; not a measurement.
{"material": "monolayer MoSSe (S side down) on Cd(0001)", "family": "contacts to monolayer semiconductors", "design": {"channel": "S-down-MoSSe", "contact": "Cd", "face": null}, "system": "monolayer MoSSe (S side down) on Cd(0001)", "channel": "MoSSe (S side down)", "contact": "Cd", "contact_structure": "hcp", "contact_face": "(0001)", "method": "One unstrained sheet on a slab of the contact, relaxed in r²SCAN+rVV10 by our DFT code, with 0.1 eV of Gaussian smearing, from a structure that the learned potential PET-MAD had chosen and relaxed. The free sheet's HSE06 band edges, with spin–orbit shifts from r²SCAN in VASP, are placed by the electrostatic potential at the sheet's innermost atoms. The values are the cells' weighted mean.", "check_against_measurements": {"summary": "Against published spectra of 18 monolayers on clean conductors (such as those of Bruix et al.), hole barriers were 0.20 eV off (root mean square, and 0.64 at worst), and the change from one channel to another 0.13 eV off, while three monolayer transistors' electron barriers (Xing et al. and Liu et al.) were 0.16 to 0.63 eV under the calculated ones. The change from one contact to another is much less sure: in those spectra it was 0.23 eV off, no better than predicting no change (0.20), and in devices, mostly of thicker flakes that were calculated as one sheet, it was 0.34 eV off against 0.42, a gain that rests on one laboratory's series, with only 5 of 14 large calculated changes measured at half their size or more. One more measured contact gave no result, as its relaxation didn't settle. A later comparison, with one spectrum each of MoSSe, WSSe, PtTe₂, phosphorene, arsenene and PbI₂ (such as that of Sakano et al.), was worse: their hole barriers were 0.38 eV off (0.73 for phosphorene), and a change of channel 0.41 eV, against 0.73 for predicting none. Beyond those, only the dichalcogenides of Mo and W, PtSe₂, InSe and GaSe were compared. The other properties, the metallic compounds and most of the other contacts weren't.", "properties": {"electron barrier": {"bar": "missed, with an error of 0.23 eV in a change of contact in spectra, against 0.20 for predicting no change, though it met the bar in devices and, over all the spectra, for a change of channel", "least_change_taken_as_resolved": "0.45 eV"}, "hole barrier": {"bar": "missed, with an error of 0.23 eV in a change of contact in spectra, against 0.20 for predicting no change, though it met the bar in devices and, over all the spectra, for a change of channel", "least_change_taken_as_resolved": "0.45 eV"}}, "failed": {"a barrier's change between two contacts, against spectra": "an error in a change of 0.23 eV, against a bar of 0.40 and 0.20 for predicting no change, though it beat that against devices"}}, "limits": "This is an ideal, clean and static contact to an undoped sheet, unlike a metal that is evaporated straight onto one. The free sheet's edges are moved rigidly, which leaves out the contact's screening of the gap and the mixing of their states. Barriers read from transistors can be far lower. Only pure Fe, Co and Ni have spin, and no charge density wave is looked for. The sheet can shift one thin slab's work function by up to about 0.3 eV.", "notes": ["its edges are moved with the potential at its middle, so once carriers enter a band that lies on one side, the barriers can be off by about 0.3 eV"], "definitions": "The electron barrier is the sheet's conduction edge less the Fermi level, and the hole barrier the Fermi level less its valence edge. The spacing is between the two facing planes of atoms. The work of separation parts the two without letting either relax.", "free_sheet": {"structure": "Janus 2H", "lattice_A": [3.237, 3.237], "ionisation_energy_eV": 6.376, "electron_affinity_eV": 4.429}, "values": {"electron_barrier_eV": 0.197, "hole_barrier_eV": 1.751, "work_function_of_slab_underside_eV": 3.861, "vacuum_level_change_on_adding_sheet_eV": 0.05, "rigid_work_of_separation_J_per_m2": 0.5, "spacing_between_outer_planes_A": 3.071}, "cells": [{"contact_thickness": "4 planes", "contact_strains": [-0.0101, -0.0101], "area_A2": 117.94, "weight": 0.5, "values": {"electron_barrier_eV": 0.224, "hole_barrier_eV": 1.723, "work_function_of_slab_underside_eV": 3.96, "vacuum_level_change_on_adding_sheet_eV": -0.016, "rigid_work_of_separation_J_per_m2": 0.506, "spacing_between_outer_planes_A": 3.103}, "largest_force_eV_per_A": 0.015, "structure_from_learned_potential": {"cell_A": [[-3.237, 11.212, 0.0], [-8.092, -8.409, 0.0], [0.0, 0.0, 29.309]], "symbols": ["Mo", "S", "Se", "Mo", "S", "Se", "Mo", "S", "Se", "Mo", "S", "Se", "Mo", "S", "Se", "Mo", "S", "Se", "Mo", "S", "Se", "Mo", "S", "Se", "Mo", "S", "Se", "Mo", "S", "Se", "Mo", "S", "Se", "Mo", "S", "Se", "Mo", "S", "Se", "Cd", "Cd", "Cd", "Cd", "Cd", "Cd", "Cd", "Cd", "Cd", "Cd", "Cd", "Cd", "Cd", "Cd", "Cd", "Cd", "Cd", "Cd", "Cd", "Cd", "Cd", "Cd", "Cd", "Cd", "Cd", "Cd", "Cd", "Cd", "Cd", "Cd", "Cd", "Cd", "Cd", "Cd", "Cd", "Cd", "Cd", "Cd", "Cd", "Cd", "Cd", "Cd", "Cd", "Cd", "Cd", "Cd", "Cd", "Cd", "Cd", "Cd", "Cd", "Cd", "Cd", "Cd", "Cd", "Cd", "Cd", "Cd", "Cd", "Cd", "Cd", "Cd", "Cd", "Cd"], "positions_A": [[-7.575, -6.333, 20.621], [-7.572, -4.462, 19.092], [-7.575, -4.465, 22.306], [-9.194, -3.534, 20.621], [-9.193, -1.669, 19.09], [-9.19, -1.666, 22.304], [-10.808, -0.733, 20.621], [-10.808, 1.136, 19.091], [-10.809, 1.137, 22.305], [-5.957, -3.528, 20.622], [-5.949, -1.661, 19.09], [-5.956, -1.661, 22.305], [-7.574, -0.73, 20.618], [-7.576, 1.142, 19.089], [-7.577, 1.137, 22.304], [-9.194, 2.074, 20.62], [-9.193, 3.951, 19.092], [-9.195, 3.942, 22.307], [-4.335, -0.729, 20.621], [-4.338, 1.139, 19.091], [-4.339, 1.139, 22.305], [-5.96, 2.072, 20.621], [-5.964, 3.945, 19.096], [-5.96, 3.94, 22.309], [-7.578, 4.878, 20.625], [-7.568, 6.752, 19.098], [-7.574, 6.748, 22.309], [-1.098, -0.73, 20.621], [-1.098, 1.14, 19.09], [-1.101, 1.139, 22.306], [-2.721, 2.072, 20.62], [-2.726, 3.939, 19.092], [-2.72, 3.939, 22.308], [-4.34, 4.871, 20.625], [-4.338, 6.737, 19.097], [-4.335, 6.742, 22.309], [-5.952, 7.681, 20.626], [-5.946, 9.545, 19.092], [-5.953, 9.55, 22.308], [-2.421, 8.422, 15.859], [-4.441, 6.322, 16.038], [-1.614, 5.619, 15.866], [-6.447, 4.2, 15.99], [-3.624, 3.513, 15.878], [-0.8, 2.803, 15.783], [-8.474, 2.102, 15.838], [-5.648, 1.396, 15.835], [-2.827, 0.699, 15.81], [0.008, 0.001, 15.821], [-7.68, -0.702, 15.764], [-4.857, -1.415, 15.87], [-2.027, -2.101, 15.914], [-6.876, -3.514, 15.867], [-4.046, -4.215, 16.058], [-6.052, -6.318, 15.896], [-9.305, -1.168, 12.878], [-3.237, 5.139, 12.878], [-8.496, -3.971, 12.878], [-5.26, 3.037, 12.878], [-2.428, 2.336, 12.878], [-7.687, -6.774, 12.878], [-7.282, 0.934, 12.878], [-4.45, 0.234, 12.878], [-1.618, -0.467, 12.878], [-10.115, 1.635, 12.878], [-6.473, -1.869, 12.878], [-3.641, -2.569, 12.878], [-4.046, 7.942, 12.878], [-5.664, -4.672, 12.878], [-6.069, 5.84, 12.878], [-8.092, 3.737, 12.878], [-2.428, 8.409, 9.948], [-4.45, 6.307, 9.948], [-1.618, 5.606, 9.948], [-6.473, 4.204, 9.948], [-3.641, 3.504, 9.948], [-0.809, 2.803, 9.948], [-8.496, 2.102, 9.948], [-5.664, 1.402, 9.948], [-2.832, 0.701, 9.948], [0.0, 0.0, 9.948], [-7.687, -0.701, 9.948], [-4.855, -1.402, 9.948], [-2.023, -2.102, 9.948], [-6.878, -3.504, 9.948], [-4.046, -4.204, 9.948], [-6.069, -6.307, 9.948], [-9.305, -1.168, 7.0], [-3.237, 5.139, 7.0], [-8.496, -3.971, 7.0], [-5.26, 3.037, 7.0], [-2.428, 2.336, 7.0], [-7.687, -6.774, 7.0], [-7.282, 0.934, 7.0], [-4.45, 0.234, 7.0], [-1.618, -0.467, 7.0], [-10.115, 1.635, 7.0], [-6.473, -1.869, 7.0], [-3.641, -2.569, 7.0], [-4.046, 7.942, 7.0], [-5.664, -4.672, 7.0], [-6.069, 5.84, 7.0], [-8.092, 3.737, 7.0]]}, "structure_after_dft": {"cell_A": [[-3.237, 11.212, 0.0], [-8.092, -8.409, 0.0], [0.0, 0.0, 29.309]], "symbols": ["Mo", "S", "Se", "Mo", "S", "Se", "Mo", "S", "Se", "Mo", "S", "Se", "Mo", "S", "Se", "Mo", "S", "Se", "Mo", "S", "Se", "Mo", "S", "Se", "Mo", "S", "Se", "Mo", "S", "Se", "Mo", "S", "Se", "Mo", "S", "Se", "Mo", "S", "Se", "Cd", "Cd", "Cd", "Cd", "Cd", "Cd", "Cd", "Cd", "Cd", "Cd", "Cd", "Cd", "Cd", "Cd", "Cd", "Cd", "Cd", "Cd", "Cd", "Cd", "Cd", "Cd", "Cd", "Cd", "Cd", "Cd", "Cd", "Cd", "Cd", "Cd", "Cd", "Cd", "Cd", "Cd", "Cd", "Cd", "Cd", "Cd", "Cd", "Cd", "Cd", "Cd", "Cd", "Cd", "Cd", "Cd", "Cd", "Cd", "Cd", "Cd", "Cd", "Cd", "Cd", "Cd", "Cd", "Cd", "Cd", "Cd", "Cd", "Cd", "Cd", "Cd", "Cd", "Cd"], "positions_A": [[-7.574, -6.33, 20.448], [-7.572, -4.462, 18.921], [-7.573, -4.461, 22.139], [-9.193, -3.532, 20.445], [-9.193, -1.668, 18.917], [-9.187, -1.663, 22.135], [-10.807, -0.731, 20.445], [-10.808, 1.139, 18.919], [-10.805, 1.139, 22.138], [-5.952, -3.526, 20.446], [-5.946, -1.661, 18.917], [-5.954, -1.658, 22.136], [-7.572, -0.728, 20.439], [-7.575, 1.145, 18.916], [-7.574, 1.139, 22.134], [-9.192, 2.077, 20.443], [-9.194, 3.955, 18.921], [-9.193, 3.944, 22.139], [-4.332, -0.727, 20.444], [-4.334, 1.14, 18.919], [-4.338, 1.14, 22.138], [-5.957, 2.074, 20.444], [-5.962, 3.947, 18.924], [-5.958, 3.941, 22.14], [-7.575, 4.882, 20.449], [-7.568, 6.752, 18.926], [-7.573, 6.751, 22.142], [-1.094, -0.728, 20.448], [-1.098, 1.142, 18.922], [-1.098, 1.141, 22.141], [-2.718, 2.073, 20.448], [-2.725, 3.937, 18.922], [-2.718, 3.942, 22.14], [-4.339, 4.874, 20.449], [-4.337, 6.739, 18.926], [-4.332, 6.744, 22.141], [-5.95, 7.68, 20.45], [-5.942, 9.546, 18.923], [-5.951, 9.552, 22.14], [-2.431, 8.425, 15.794], [-4.45, 6.323, 15.927], [-1.622, 5.621, 15.792], [-6.456, 4.199, 15.909], [-3.63, 3.512, 15.838], [-0.809, 2.804, 15.763], [-8.483, 2.1, 15.77], [-5.655, 1.397, 15.779], [-2.835, 0.7, 15.768], [-0.001, 0.002, 15.772], [-7.69, -0.7, 15.708], [-4.87, -1.412, 15.802], [-2.038, -2.095, 15.883], [-6.888, -3.513, 15.802], [-4.055, -4.214, 15.931], [-6.063, -6.32, 15.852], [-9.305, -1.168, 12.942], [-3.237, 5.139, 12.942], [-8.496, -3.971, 12.942], [-5.26, 3.037, 12.942], [-2.428, 2.336, 12.942], [-7.687, -6.774, 12.942], [-7.282, 0.934, 12.942], [-4.45, 0.234, 12.942], [-1.618, -0.467, 12.942], [-10.115, 1.635, 12.942], [-6.473, -1.869, 12.942], [-3.641, -2.569, 12.942], [-4.046, 7.942, 12.942], [-5.664, -4.672, 12.942], [-6.069, 5.84, 12.942], [-8.092, 3.737, 12.942], [-2.428, 8.409, 10.097], [-4.45, 6.307, 10.097], [-1.618, 5.606, 10.097], [-6.473, 4.204, 10.097], [-3.641, 3.504, 10.097], [-0.809, 2.803, 10.097], [-8.496, 2.102, 10.097], [-5.664, 1.402, 10.097], [-2.832, 0.701, 10.097], [0.0, 0.0, 10.097], [-7.687, -0.701, 10.097], [-4.855, -1.402, 10.097], [-2.023, -2.102, 10.097], [-6.878, -3.504, 10.097], [-4.046, -4.204, 10.097], [-6.069, -6.307, 10.097], [-9.305, -1.168, 7.274], [-3.237, 5.139, 7.274], [-8.496, -3.971, 7.274], [-5.26, 3.037, 7.274], [-2.428, 2.336, 7.274], [-7.687, -6.774, 7.274], [-7.282, 0.934, 7.274], [-4.45, 0.234, 7.274], [-1.618, -0.467, 7.274], [-10.115, 1.635, 7.274], [-6.473, -1.869, 7.274], [-3.641, -2.569, 7.274], [-4.046, 7.942, 7.274], [-5.664, -4.672, 7.274], [-6.069, 5.84, 7.274], [-8.092, 3.737, 7.274]]}}, {"contact_thickness": "5 planes", "contact_strains": [-0.0101, -0.0101], "area_A2": 117.94, "weight": 0.5, "values": {"electron_barrier_eV": 0.169, "hole_barrier_eV": 1.778, "work_function_of_slab_underside_eV": 3.761, "vacuum_level_change_on_adding_sheet_eV": 0.115, "rigid_work_of_separation_J_per_m2": 0.495, "spacing_between_outer_planes_A": 3.039}, "largest_force_eV_per_A": 0.039, "structure_from_learned_potential": {"cell_A": [[-3.237, 11.212, 0.0], [-8.092, -8.409, 0.0], [0.0, 0.0, 32.279]], "symbols": ["Mo", "S", "Se", "Mo", "S", "Se", "Mo", "S", "Se", "Mo", "S", "Se", "Mo", "S", "Se", "Mo", "S", "Se", "Mo", "S", "Se", "Mo", "S", "Se", "Mo", "S", "Se", "Mo", "S", "Se", "Mo", "S", "Se", "Mo", "S", "Se", "Mo", "S", "Se", "Cd", "Cd", "Cd", "Cd", "Cd", "Cd", "Cd", "Cd", "Cd", "Cd", "Cd", "Cd", "Cd", "Cd", "Cd", "Cd", "Cd", "Cd", "Cd", "Cd", "Cd", "Cd", "Cd", "Cd", "Cd", "Cd", "Cd", "Cd", "Cd", "Cd", "Cd", "Cd", "Cd", "Cd", "Cd", "Cd", "Cd", "Cd", "Cd", "Cd", "Cd", "Cd", "Cd", "Cd", "Cd", "Cd", "Cd", "Cd", "Cd", "Cd", "Cd", "Cd", "Cd", "Cd", "Cd", "Cd", "Cd", "Cd", "Cd", "Cd", "Cd", "Cd", "Cd", "Cd", "Cd", "Cd", "Cd", "Cd", "Cd", "Cd", "Cd", "Cd", "Cd", "Cd", "Cd", "Cd", "Cd", "Cd", "Cd", "Cd"], "positions_A": [[-7.578, -6.335, 23.592], [-7.575, -4.464, 22.062], [-7.577, -4.467, 25.277], [-9.197, -3.536, 23.592], [-9.195, -1.671, 22.06], [-9.193, -1.667, 25.276], [-10.811, -0.735, 23.591], [-10.811, 1.134, 22.061], [-10.811, 1.135, 25.276], [-5.959, -3.53, 23.593], [-5.951, -1.663, 22.061], [-5.959, -1.663, 25.276], [-7.577, -0.732, 23.588], [-7.579, 1.14, 22.06], [-7.579, 1.135, 25.275], [-9.196, 2.072, 23.59], [-9.195, 3.949, 22.062], [-9.198, 3.94, 25.278], [-4.338, -0.731, 23.591], [-4.341, 1.137, 22.062], [-4.342, 1.136, 25.276], [-5.962, 2.07, 23.592], [-5.966, 3.943, 22.065], [-5.962, 3.938, 25.279], [-7.58, 4.876, 23.595], [-7.57, 6.75, 22.068], [-7.577, 6.746, 25.279], [-1.101, -0.732, 23.592], [-1.101, 1.138, 22.061], [-1.103, 1.136, 25.276], [-2.723, 2.07, 23.592], [-2.728, 3.937, 22.062], [-2.722, 3.937, 25.278], [-4.342, 4.87, 23.595], [-4.34, 6.735, 22.067], [-4.337, 6.74, 25.279], [-5.955, 7.679, 23.596], [-5.949, 9.543, 22.062], [-5.956, 9.548, 25.279], [-2.422, 8.42, 18.841], [-4.442, 6.32, 19.01], [-1.615, 5.618, 18.854], [-6.448, 4.199, 18.965], [-3.626, 3.512, 18.853], [-0.801, 2.802, 18.77], [-8.474, 2.1, 18.825], [-5.648, 1.395, 18.825], [-2.828, 0.698, 18.804], [0.007, -0.0, 18.817], [-7.681, -0.703, 18.75], [-4.858, -1.416, 18.852], [-2.028, -2.103, 18.879], [-6.877, -3.514, 18.851], [-4.047, -4.216, 19.033], [-6.053, -6.319, 18.869], [-9.305, -1.168, 15.864], [-3.237, 5.139, 15.864], [-8.496, -3.971, 15.864], [-5.26, 3.037, 15.864], [-2.428, 2.336, 15.864], [-7.687, -6.774, 15.864], [-7.282, 0.934, 15.864], [-4.45, 0.234, 15.864], [-1.618, -0.467, 15.864], [-10.115, 1.635, 15.864], [-6.473, -1.869, 15.864], [-3.641, -2.569, 15.864], [-4.046, 7.942, 15.864], [-5.664, -4.672, 15.864], [-6.069, 5.84, 15.864], [-8.092, 3.737, 15.864], [-2.428, 8.409, 12.912], [-4.45, 6.307, 12.912], [-1.618, 5.606, 12.912], [-6.473, 4.204, 12.912], [-3.641, 3.504, 12.912], [-0.809, 2.803, 12.912], [-8.496, 2.102, 12.912], [-5.664, 1.402, 12.912], [-2.832, 0.701, 12.912], [0.0, 0.0, 12.912], [-7.687, -0.701, 12.912], [-4.855, -1.402, 12.912], [-2.023, -2.102, 12.912], [-6.878, -3.504, 12.912], [-4.046, -4.204, 12.912], [-6.069, -6.307, 12.912], [-9.305, -1.168, 9.962], [-3.237, 5.139, 9.962], [-8.496, -3.971, 9.962], [-5.26, 3.037, 9.962], [-2.428, 2.336, 9.962], [-7.687, -6.774, 9.962], [-7.282, 0.934, 9.962], [-4.45, 0.234, 9.962], [-1.618, -0.467, 9.962], [-10.115, 1.635, 9.962], [-6.473, -1.869, 9.962], [-3.641, -2.569, 9.962], [-4.046, 7.942, 9.962], [-5.664, -4.672, 9.962], [-6.069, 5.84, 9.962], [-8.092, 3.737, 9.962], [-2.428, 8.409, 7.0], [-4.45, 6.307, 7.0], [-1.618, 5.606, 7.0], [-6.473, 4.204, 7.0], [-3.641, 3.504, 7.0], [-0.809, 2.803, 7.0], [-8.496, 2.102, 7.0], [-5.664, 1.402, 7.0], [-2.832, 0.701, 7.0], [0.0, 0.0, 7.0], [-7.687, -0.701, 7.0], [-4.855, -1.402, 7.0], [-2.023, -2.102, 7.0], [-6.878, -3.504, 7.0], [-4.046, -4.204, 7.0], [-6.069, -6.307, 7.0]]}, "structure_after_dft": {"cell_A": [[-3.237, 11.212, 0.0], [-8.092, -8.409, 0.0], [0.0, 0.0, 32.279]], "symbols": ["Mo", "S", "Se", "Mo", "S", "Se", "Mo", "S", "Se", "Mo", "S", "Se", "Mo", "S", "Se", "Mo", "S", "Se", "Mo", "S", "Se", "Mo", "S", "Se", "Mo", "S", "Se", "Mo", "S", "Se", "Mo", "S", "Se", "Mo", "S", "Se", "Mo", "S", "Se", "Cd", "Cd", "Cd", "Cd", "Cd", "Cd", "Cd", "Cd", "Cd", "Cd", "Cd", "Cd", "Cd", "Cd", "Cd", "Cd", "Cd", "Cd", "Cd", "Cd", "Cd", "Cd", "Cd", "Cd", "Cd", "Cd", "Cd", "Cd", "Cd", "Cd", "Cd", "Cd", "Cd", "Cd", "Cd", "Cd", "Cd", "Cd", "Cd", "Cd", "Cd", "Cd", "Cd", "Cd", "Cd", "Cd", "Cd", "Cd", "Cd", "Cd", "Cd", "Cd", "Cd", "Cd", "Cd", "Cd", "Cd", "Cd", "Cd", "Cd", "Cd", "Cd", "Cd", "Cd", "Cd", "Cd", "Cd", "Cd", "Cd", "Cd", "Cd", "Cd", "Cd", "Cd", "Cd", "Cd", "Cd", "Cd", "Cd", "Cd"], "positions_A": [[-7.575, -6.33, 23.306], [-7.573, -4.462, 21.778], [-7.574, -4.461, 24.999], [-9.194, -3.534, 23.301], [-9.196, -1.67, 21.773], [-9.187, -1.664, 24.993], [-10.808, -0.733, 23.302], [-10.809, 1.138, 21.778], [-10.805, 1.138, 24.996], [-5.955, -3.526, 23.304], [-5.945, -1.662, 21.773], [-5.956, -1.656, 24.993], [-7.573, -0.728, 23.292], [-7.576, 1.146, 21.771], [-7.576, 1.138, 24.991], [-9.192, 2.078, 23.298], [-9.195, 3.958, 21.78], [-9.196, 3.943, 25.0], [-4.331, -0.729, 23.301], [-4.334, 1.14, 21.777], [-4.34, 1.139, 24.996], [-5.959, 2.074, 23.3], [-5.964, 3.948, 21.784], [-5.96, 3.939, 25.002], [-7.577, 4.88, 23.309], [-7.567, 6.753, 21.79], [-7.575, 6.751, 25.002], [-1.096, -0.729, 23.306], [-1.098, 1.141, 21.78], [-1.099, 1.141, 25.001], [-2.719, 2.072, 23.306], [-2.729, 3.936, 21.78], [-2.718, 3.94, 25.001], [-4.34, 4.872, 23.309], [-4.339, 6.737, 21.788], [-4.331, 6.743, 25.003], [-5.949, 7.682, 23.311], [-5.941, 9.544, 21.782], [-5.951, 9.553, 25.003], [-2.432, 8.43, 18.743], [-4.45, 6.326, 18.848], [-1.622, 5.625, 18.722], [-6.453, 4.198, 18.822], [-3.626, 3.513, 18.773], [-0.809, 2.803, 18.668], [-8.479, 2.098, 18.697], [-5.652, 1.395, 18.701], [-2.836, 0.7, 18.697], [-0.001, 0.002, 18.688], [-7.691, -0.701, 18.578], [-4.874, -1.415, 18.733], [-2.042, -2.094, 18.789], [-6.891, -3.516, 18.732], [-4.057, -4.216, 18.875], [-6.062, -6.324, 18.786], [-9.305, -1.168, 15.863], [-3.237, 5.139, 15.863], [-8.496, -3.971, 15.863], [-5.26, 3.037, 15.863], [-2.428, 2.336, 15.863], [-7.687, -6.774, 15.863], [-7.282, 0.934, 15.863], [-4.45, 0.234, 15.863], [-1.618, -0.467, 15.863], [-10.115, 1.635, 15.863], [-6.473, -1.869, 15.863], [-3.641, -2.569, 15.863], [-4.046, 7.942, 15.863], [-5.664, -4.672, 15.863], [-6.069, 5.84, 15.863], [-8.092, 3.737, 15.863], [-2.428, 8.409, 13.04], [-4.45, 6.307, 13.04], [-1.618, 5.606, 13.04], [-6.473, 4.204, 13.04], [-3.641, 3.504, 13.04], [-0.809, 2.803, 13.04], [-8.496, 2.102, 13.04], [-5.664, 1.402, 13.04], [-2.832, 0.701, 13.04], [0.0, 0.0, 13.04], [-7.687, -0.701, 13.04], [-4.855, -1.402, 13.04], [-2.023, -2.102, 13.04], [-6.878, -3.504, 13.04], [-4.046, -4.204, 13.04], [-6.069, -6.307, 13.04], [-9.305, -1.168, 10.242], [-3.237, 5.139, 10.242], [-8.496, -3.971, 10.242], [-5.26, 3.037, 10.242], [-2.428, 2.336, 10.242], [-7.687, -6.774, 10.242], [-7.282, 0.934, 10.242], [-4.45, 0.234, 10.242], [-1.618, -0.467, 10.242], [-10.115, 1.635, 10.242], [-6.473, -1.869, 10.242], [-3.641, -2.569, 10.242], [-4.046, 7.942, 10.242], [-5.664, -4.672, 10.242], [-6.069, 5.84, 10.242], [-8.092, 3.737, 10.242], [-2.428, 8.409, 7.421], [-4.45, 6.307, 7.421], [-1.618, 5.606, 7.421], [-6.473, 4.204, 7.421], [-3.641, 3.504, 7.421], [-0.809, 2.803, 7.421], [-8.496, 2.102, 7.421], [-5.664, 1.402, 7.421], [-2.832, 0.701, 7.421], [0.0, 0.0, 7.421], [-7.687, -0.701, 7.421], [-4.855, -1.402, 7.421], [-2.023, -2.102, 7.421], [-6.878, -3.504, 7.421], [-4.046, -4.204, 7.421], [-6.069, -6.307, 7.421]]}}], "notes_on_the_results": {"notes": ["the sheet is polar, so its ionisation energy and affinity are those of the side that faces the contact; on the free sheet's far side the vacuum level differs from that side's by −0.74 eV, in r²SCAN", "in the slab's own method the sheet's conduction edge lies at +0.04 eV from the Fermi level, so with 0.1 eV of smearing electrons enter that band and hold the Fermi level there; the electron barrier uses HSE06's edge with its spin–orbit shift, which lies at +0.16 eV from that one"]}, "run_times": ["starting structure from the learned potential PET-MAD, 2 runs (103 to 119 atoms): 42 to 54 s each on 16 vCPUs (AMD EPYC).", "r²SCAN+rVV10 relaxation in our DFT code, 2 runs (103 to 119 atoms): 710 to 1,193 s each on 60 vCPUs (AMD EPYC).", "r²SCAN+rVV10 single point in our DFT code, 2 runs (103 to 119 atoms): 228 to 263 s each on 60 vCPUs (AMD EPYC).", "r²SCAN+rVV10 single points on the whole and its two parts in our DFT code, 2 runs (103 to 119 atoms): 223 to 295 s each on 60 vCPUs (AMD EPYC)."]}